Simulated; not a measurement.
{"formula": "CaAu5Zn", "space_group": "I-4m2", "property": "orbital make-up of the electronic states", "method": {"name": "r²SCAN, with Löwdin's projections of the states", "program": "our DFT code", "known_error": "In our tests on 61 crystals, our DFT code and VASP agreed within 0.05 eV on a centre and 1 point on a share nine times in ten, but another choice of orbitals often changes a share by 10 to 60% of itself, and typically moves a centre by 0.1 eV, or by 0.3 for an early metal's d and 0.7 for a metal's p."}, "notes": ["Our DFT code projects the states on free atoms' orbitals, made orthogonal by Löwdin's method, and our own script averages over energy, so counts and shares are approximate.", "A shell's centre is the mean energy of the middle 80% of its filled states, over all its element's atoms, and its marks are the means around their 10% and 90% points. Its count includes its share of the bonds, so a formally empty shell has one too.", "In our tests against measurement (in arXiv:1505.05245 and arXiv:2007.11150), r²SCAN put the d states of Zn and Cd 1.6 to 3.2 eV too high.", "Energies are from the Fermi level, and states are counted down to −12 eV, or −17 for Zn 3d. A shell may have gaps between its marks, so its centre is a mean and needn't be a level. Weight in a distant band can pull a mark far out, and the centre too.", "Densities of states are of both spins, and are converged to about 5%, except beside narrow peaks and in dips. Those at the Fermi level are averaged over about 0.1 eV, so beside a steep edge they take in its tail.", "The empty d shell of Ca is projected on for the shares, and not for the counts.", "The d shell of Ca is wide enough to take in part of the neighbours' states, so its weight at the Fermi level can be too high.", "These states are calculated without spin–orbit coupling, which would split Au 5d."], "caution": "Some of these results are doubtful; see the notes after them.", "structure": {"cell": {"a": 7.077, "c": 5.283}, "sites": [["Ca", "2a", 0, 0, 0], ["Au", "2c", 0, 0.5, 0.25], ["Au", "8g", 0.3024, 0.3024, 0], ["Zn", "2d", 0, 0.5, 0.75]], "relaxed_in": "r²SCAN", "starting_structure": "a calculated one, made by putting other elements into a structure from the Materials Project or the Crystallography Open Database and relaxing it with the learned potential PET-OMat"}, "values": {"filled_shells": {"Au 5d": {"electrons_per_atom": 9.8, "centre_eV": -4.6, "lower_mark_eV": -6.2, "upper_mark_eV": -2.8}, "Zn 3d": {"electrons_per_atom": 10.0, "centre_eV": -7.56, "lower_mark_eV": -7.8, "upper_mark_eV": -6.6}}, "states_at_the_fermi_level_per_eV_per_atom": 0.3, "mean_states_per_eV_per_atom_in_ranges_from_the_fermi_level": {"−1.5 to 0 eV": 0.28, "−0.3 to 0 eV": 0.33, "0 to 0.3 eV": 0.3, "0 to 1.5 eV": 0.34}, "shares_at_the_fermi_level_percent": {"Au 5d": 19, "Ca 3d": 16, "the rest": 65}, "states_at_the_fermi_level_per_eV_per_atom_of_its_element": {"Ca 3d": 0.33, "Au 5d": 0.079, "Zn 3d": 0.006}}, "ground_state": {"method": "r²SCAN", "program": "our DFT code", "energy_above_hull_meV_per_atom": 0, "magnetic_order": "none"}, "notes_on_the_results": {"notes": ["Within 1.5 eV of the Fermi level the density of states, per eV and atom and averaged over about 0.1 eV, is highest (0.40) at +0.90 eV. Within 1.5 eV of the Fermi level it is lowest (0.18) at −0.60 eV.", "The rest of the states lies in shells that aren't named, such as most elements' outer s, or in no orbital, as between the atoms. At the Fermi level it is so large that the named shells are a poor description. Most metals' empty p shells aren't projected on, so their neighbours' counts and shares take in part of that weight."]}, "run_times": {"this_property": ["Our DFT code, r²SCAN single point with density of states, 2 runs (7 atoms, 9×9×9 k-mesh, 16×16×16 k-mesh for the density of states): 31 s each on 16 vCPUs (AMD EPYC).", "Of these, the runs added for the analysis of the shells (methods run: r²SCAN) used 8.3 vCPU-minutes.", "Of these, the runs added for the analysis of the Fermi level (methods run: r²SCAN) used 8.3 vCPU-minutes.", "A calculation may also rest on runs that weren't added for it."]}}